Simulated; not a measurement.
{"material": "ScNiSn", "space_group": "P-62m (189)", "method": "Plane-wave PAW DFT in our DFT code, on a perfect, fully ordered crystal, which may really be disordered, or stable only at another pressure or temperature. The main method, r²SCAN, relaxed it at 0 K within its space group, and searched its primitive cell for a lower electronic or magnetic state. Its Fermi surface is in r²SCAN, PBEsol, LAK (the meta-GGA of Lebeda, Aschebrock and Kümmel), HSE06 and r²SCAN with spin–orbit coupling, all from that structure and any moments, with no further search. Spin–orbit coupling is left out unless it's named. The interpolated bands were cut into sheets at a row of energies, for a thermal mean at 295 K, and Chambers's formula was summed over the electrons' semiclassical orbits on them, without magnetic breakdown. Except in any section on phonons, the scattering isn't calculated. Every state is assumed to have either the same mean free path λ or the same relaxation time, whose size then cancels from the weak-field Hall coefficient. The Hall tensors for assumed scattering in r²SCAN, PBEsol, LAK, HSE06 and r²SCAN with spin–orbit coupling, at 295 and 0 K, and any bands' parts of them, come instead from further runs, in which our own code summed the weak-field limit of Chambers's formula over the sheets' triangles, with no orbits. Those sheets were cut at the usual accuracy.", "definitions": "The Hall tensor R is that of E = (R B) × J, and is negative for electrons. Its mean is a third of its trace. The Hall density is 1/|eR|, from that mean, and counts the carriers only for a single round pocket. ρλ is the resistivity times an equal path, and its mean is that of the mean conductivity. The Hall mobility is the size of the mean R over the mean resistivity, so in an anisotropic metal it mixes directions. It's left out where the anisotropy is extreme, or puts it above the mobility for every choice of axes. The ballistic conductance is per area of the named plane. x lies along a, y in the plane of a and b, and z at right angles to both.", "tests": "Our tests, as shares of a Hall tensor's largest component (or of 0.5e-10 m³/C, if that is more), for assumed scattering: in the main method, finer meshes and sheets moved about 4,000 metals' tensors at 0 K by a median 0.3%, about one in 100 by over 10%, and the worst by 56%. Our own sum over the triangles stands in for the orbits where the usual sheets failed, where ρλ differs over tenfold between directions, or where the tensors at 0 and 295 K lie very far apart. In PBEsol, VASP with BoltzTraP2 repeated 131 cells of up to 8 atoms within a median 2.5% for equal paths and 5% for equal times, though a tenth were over about 20% off, and the worst 73%. The finer settings moved the mean transverse magnetoresistance at 100 T nm by a median 0.3% of itself and up to 20%, where it's over 0.001%. HSE06's k-mesh is twice as coarse as the others', and neither it nor the phonons' meshes were tested.", "lab_check": "Our Hall coefficients missed their lab check, which was fixed beforehand for equal paths. In 15 nonmagnetic compounds at room temperature, two of them silicides and none an aluminide, the main method's differed from the measured ones by a median 59%, with one sign wrong, and 5 of 14 elements' signs were wrong too. For equal times the compounds' differed by 57%, with no sign wrong. With the phonons' own scattering they differed by 39%, with no sign wrong, in the 14 that gave a value. Most of the measurements are of films or were read off figures, and three doubtful ones were left out. Other studies of three of our worst misses, which we looked for only afterwards, differ from those used by up to tenfold and lie nearer to ours, so these figures may overstate our errors up to twofold.", "doubts": ["Some of these results are doubtful; see the notes after them."], "with_the_phonons'_scattering": "Its phonons weren't calculated, so its stability is unchecked too.", "Hall_coefficient_at_295_K_for_assumed_scattering_1e-10_m3_C": {"r²SCAN": {"equal_mean_free_paths": {"field along a": 1.55, "field along c": 48.8, "mean": 17.3}, "equal_relaxation_times": {"field along a": 2.77, "field along c": 14.7, "mean": 6.74}}, "PBEsol": {"equal_mean_free_paths": {"field along a": 1.71, "field along c": 43.7, "mean": 15.7}, "equal_relaxation_times": {"field along a": 1.93, "field along c": 18.0, "mean": 7.28}}, "LAK": {"equal_mean_free_paths": {"field along a": 1.49, "field along c": 57.5, "mean": 20.2}, "equal_relaxation_times": {"field along a": 3.64, "field along c": 14.7, "mean": 7.34}}, "HSE06": {"equal_mean_free_paths": {"field along a": 0.183, "field along c": 11.3, "mean": 3.9}, "equal_relaxation_times": {"field along a": 2.27, "field along c": 6.18, "mean": 3.58}}, "r²SCAN with spin–orbit coupling": {"equal_mean_free_paths": {"field along a": 0.852, "field along c": 49.4, "mean": 17.0}, "equal_relaxation_times": {"field along a": 1.83, "field along c": 10.4, "mean": 4.68}}}, "its_mean_for_equal_paths": {"sign": "All 5 methods with a value have it positive, though they share that assumption.", "range_across_methods_1e-10_m3_C": 16.3, "as_percent_of_their_mean_size": 110.0}, "from_that_mean": {"r²SCAN": {"sign": "as of holes", "Hall_density_1e22_per_cm3": 0.361, "Hall_density_per_atom": 0.0634}, "PBEsol": {"sign": "as of holes", "Hall_density_1e22_per_cm3": 0.397, "Hall_density_per_atom": 0.0697}, "LAK": {"sign": "as of holes", "Hall_density_1e22_per_cm3": 0.31, "Hall_density_per_atom": 0.0543}, "HSE06": {"sign": "as of holes", "Hall_density_1e22_per_cm3": 1.6, "Hall_density_per_atom": 0.281}, "r²SCAN with spin–orbit coupling": {"sign": "as of holes", "Hall_density_1e22_per_cm3": 0.366, "Hall_density_per_atom": 0.0643}}, "by_band_in_r²SCAN_for_equal_paths": {"about": "The bands near the Fermi level, upwards in energy, but for those with next to no part. Two that a screw axis sticks together on a face of the zone count as one.", "bands": [{"percent_of_the_conductivity": 0.2, "part_of_the_mean_Hall_coefficient_1e-10_m3_C": 3.1}, {"percent_of_the_conductivity": 1.0, "part_of_the_mean_Hall_coefficient_1e-10_m3_C": 9.85}, {"percent_of_the_conductivity": 31.8, "part_of_the_mean_Hall_coefficient_1e-10_m3_C": 5.98}, {"percent_of_the_conductivity": 34.2, "part_of_the_mean_Hall_coefficient_1e-10_m3_C": 6.37}, {"percent_of_the_conductivity": 32.9, "part_of_the_mean_Hall_coefficient_1e-10_m3_C": -8.02}]}, "magnetoresistance": {"about": "The rise of the resistivity in a field, in % and to no finer than 0.001, for equal paths. It depends only on the field times the path. A mean is over fields and currents along x, y and z. These values have no lab check.", "transverse_mean": {"r²SCAN": {"100 T nm": 1.5, "1000 T nm": 53.0}, "PBEsol": {"100 T nm": 1.5, "1000 T nm": 53.0}, "LAK": {"100 T nm": 1.5, "1000 T nm": 54.0}, "HSE06": {"100 T nm": 1.1, "1000 T nm": 47.0}, "r²SCAN with spin–orbit coupling": {"100 T nm": 1.3, "1000 T nm": 53.0}}, "longitudinal_mean": {"r²SCAN": {"100 T nm": 0.64, "1000 T nm": 22.0}, "PBEsol": {"100 T nm": 0.61, "1000 T nm": 21.0}, "LAK": {"100 T nm": 0.65, "1000 T nm": 23.0}, "HSE06": {"100 T nm": 0.58, "1000 T nm": 24.0}, "r²SCAN with spin–orbit coupling": {"100 T nm": 0.57, "1000 T nm": 22.0}}, "in_r²SCAN_at_100_T_nm": {"field along x": {"current along x": 0.96, "current along y": 3.0, "current along z": 0.13}, "field along y": {"current along x": 3.0, "current along y": 0.96, "current along z": 0.13}, "field along z": {"current along x": 1.3, "current along y": 1.3, "current along z": 0.004}}}, "Fermi_surface": {"r²SCAN": {"rho_lambda_1e-16_ohm_m2": {"along a": 164.0, "along c": 10.0, "mean": 26.8}, "mean_speed_1e5_m_s": 5.03, "ballistic_conductance_1e15_S_m2": {"(0001)": 0.525, "(10-10)": 0.0896, "(11-20)": 0.0869, "(10-11)": 0.457}}, "PBEsol": {"rho_lambda_1e-16_ohm_m2": {"along a": 133.0, "along c": 10.1, "mean": 26.2}, "mean_speed_1e5_m_s": 4.54, "ballistic_conductance_1e15_S_m2": {"(0001)": 0.527, "(10-10)": 0.102, "(11-20)": 0.0992, "(10-11)": 0.459}}, "LAK": {"rho_lambda_1e-16_ohm_m2": {"along a": 202.0, "along c": 9.94, "mean": 27.1}, "mean_speed_1e5_m_s": 5.25, "ballistic_conductance_1e15_S_m2": {"(0001)": 0.524, "(10-10)": 0.0794, "(11-20)": 0.077, "(10-11)": 0.456}}, "HSE06": {"rho_lambda_1e-16_ohm_m2": {"along a": 183.0, "along c": 10.1, "mean": 27.2}, "mean_speed_1e5_m_s": 6.37, "ballistic_conductance_1e15_S_m2": {"(0001)": 0.522, "(10-10)": 0.0841, "(11-20)": 0.0818, "(10-11)": 0.454}}, "r²SCAN with spin–orbit coupling": {"rho_lambda_1e-16_ohm_m2": {"along a": 161.0, "along c": 10.0, "mean": 26.8}, "mean_speed_1e5_m_s": 4.91, "ballistic_conductance_1e15_S_m2": {"(0001)": 0.524, "(10-10)": 0.0913, "(11-20)": 0.0885, "(10-11)": 0.456}}}, "at_0_K": {"Hall_coefficient_1e-10_m3_C": {"r²SCAN": {"equal_mean_free_paths": {"field along a": 0.093, "field along c": -5.15, "mean": -1.66}, "equal_relaxation_times": {"field along a": 2.83, "field along c": -3.29, "mean": 0.791}}}, "largest_change_of_a_component_with_finer_meshes_and_sheets_in_r²SCAN": {"equal_mean_free_paths": {"1e-10_m3_C": 0.039, "percent_of_the_largest_component": 0.8}, "equal_relaxation_times": {"1e-10_m3_C": 0.013, "percent_of_the_largest_component": 0.4}}}, "copper_calculated_likewise": {"Hall_coefficient_at_295_K_1e-10_m3_C": {"with_the_phonons'_scattering": {"r²SCAN": -0.399, "PBEsol": -0.389, "RPBE": -0.477}, "equal_mean_free_paths": {"r²SCAN": -0.357, "PBEsol": -0.358, "LAK": -0.35, "HSE06": -0.375}, "equal_relaxation_times": {"r²SCAN": -0.452, "PBEsol": -0.453, "LAK": -0.444, "HSE06": -0.472}}, "transverse_magnetoresistance_at_100_T_nm_percent": {"r²SCAN": 0.027, "PBEsol": 0.027, "LAK": 0.027, "HSE06": 0.028}}, "structure_in_r²SCAN": {"conventional_cell": {"lengths_A": [7.1756, 7.1756, 3.5423], "angles_deg": [90.0, 90.0, 120.0]}, "primitive_vectors_A": [[7.1756, 0.0, 0.0], [-3.5878, 6.2142, 0.0], [0.0, 0.0, 3.5423]], "fractional_sites": [["Sc", 0.3963, 0.0, 0.0], ["Sc", 0.0, 0.3963, 0.0], ["Sc", 0.6037, 0.6037, 0.0], ["Ni", 0.0, 0.0, 0.0], ["Ni", 0.3333, 0.6667, 0.5], ["Ni", 0.6667, 0.3333, 0.5], ["Sn", 0.7303, 0.0, 0.5], ["Sn", 0.0, 0.7303, 0.5], ["Sn", 0.2697, 0.2697, 0.5]]}, "notes_on_the_results": {"doubts": ["In HSE06 the program warned of a possible lower state, with a gap or unpaired spins, though true metals can get that warning too. None was searched for.", "In r²SCAN its ρλ differs 16-fold between directions, so a polycrystal's Hall coefficient can lie far from this mean.", "In LAK it conducts so poorly in some direction that the Hall components with the current or the Hall voltage along it, and so their mean, may be numerically unsure."]}, "run_times": ["r²SCAN relaxation of the crystal, with a search for lower electronic states, in our DFT code (9 atoms): 183 s on 32 vCPUs (AMD EPYC).", "r²SCAN Fermi sheets at 295 K, with their orbits in a magnetic field, in our DFT code (9 atoms): 258 s on 16 vCPUs (Intel Xeon).", "r²SCAN Fermi sheets at 0 K, with their orbits in a magnetic field, in our DFT code, 2 runs (9 atoms): 34 to 111 s each on 16 vCPUs (Intel Xeon).", "PBEsol Fermi sheets at 295 K, with their orbits in a magnetic field, in our DFT code (9 atoms): 238 s on 16 vCPUs (Intel Xeon).", "LAK Fermi sheets at 295 K, with their orbits in a magnetic field, in our DFT code (9 atoms): 139 s on 16 vCPUs (Intel Xeon).", "HSE06 Fermi sheets at 295 K, with their orbits in a magnetic field, in our DFT code (9 atoms): 140 s on 16 vCPUs (AMD EPYC).", "r²SCAN with spin–orbit coupling Fermi sheets at 295 K, with their orbits in a magnetic field, in our DFT code (9 atoms): 228 s on 16 vCPUs (AMD EPYC 9755).", "r²SCAN Fermi sheets at 295 K, for the sum over their triangles, in our DFT code (9 atoms): 105 s on 16 vCPUs (AMD EPYC).", "PBEsol Fermi sheets at 295 K, for the sum over their triangles, in our DFT code (9 atoms): 57 s on 16 vCPUs (AMD EPYC).", "LAK Fermi sheets at 295 K, for the sum over their triangles, in our DFT code (9 atoms): 147 s on 16 vCPUs (Intel Xeon).", "HSE06 Fermi sheets at 295 K, for the sum over their triangles, in our DFT code (9 atoms): 467 s on 16 vCPUs (Intel Xeon).", "r²SCAN with spin–orbit coupling Fermi sheets at 295 K, for the sum over their triangles, in our DFT code (9 atoms): 274 s on 16 vCPUs (Intel Xeon).", "r²SCAN Fermi sheets at 0 K, for the sum over their triangles, in our DFT code (9 atoms): 122 s on 16 vCPUs (Intel Xeon)."]}